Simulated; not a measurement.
{"formula": "Na2NdPmTe4", "space_group": "P2/m", "property": "band gap", "method": {"name": "HSE06, without phonons or spin–orbit coupling, but for the values that name the coupling", "program": "our DFT code", "known_error": "In our tests on six semiconductors with 4f electrons in the core, HSE06's gap was narrower than the measured one, mostly an edge of absorption, by 0.35 eV on average and by up to 0.6."}, "notes": ["Real 4f levels can lie within the gap, and absorb light below it.", "Coordinates of k are in the reciprocal axes of the conventional cell.", "The remaining notes are on the crystal's structure and ground state.", "Nd and Pm are calculated as trivalent, with their 4f electrons held in the core, so those moments and levels are left out. Their PAW files are pslibrary's, regenerated with an added f projector that was set by agreement with VASP.", "The ground state's values with spin–orbit coupling are our DFT code's without it, plus the changes that VASP finds in r²SCAN, since our DFT code can't add it with our PAW files that hold 4f electrons in the core."], "caution": "The crystal's structure or ground state is in some doubt; see the notes after the results.", "structure": {"cell": {"a": 7.798, "b": 4.503, "c": 7.878, "beta": 109.26}, "sites": [["Na", "1a", 0, 0, 0], ["Na", "1e", 0.5, 0.5, 0], ["Nd", "1f", 0, 0.5, 0.5], ["Pm", "1g", 0.5, 0, 0.5], ["Te", "2m", 0.249, 0, 0.7428], ["Te", "2n", 0.2541, 0.5, 0.2581]], "relaxed_in": "r²SCAN+rVV10", "starting_structure": "a calculated one from the Alexandria database"}, "values": {"band_gap_eV": 1.71, "gap_type": "direct", "valence_top_at": "Γ", "conduction_bottom_at": "Γ", "least_direct_gap_eV": 1.71, "band_gap_with_spin_orbit_eV": 1.42, "least_direct_gap_with_spin_orbit_eV": 1.42}, "ground_state": {"method": "r²SCAN+rVV10", "program": "our DFT code", "energy_above_hull_meV_per_atom": 0, "band_gap_eV": 1.37, "band_gap_with_spin_orbit_eV": 1.08, "magnetic_order_without_4f_moments": "none"}, "notes_on_the_results": {"notes": ["The conduction bands are as low at the zone-boundary point k = (0.5, 0.5, −0.5), to within 0.01 eV.", "The gap with spin–orbit coupling is HSE06's, less the 0.29 eV that the coupling takes from the gap in VASP's r²SCAN on this structure. That is only an estimate, and may be too wide, since VASP's band edges weren't searched for. The least direct gap with it is estimated in the same way. The coupling can't be added in our DFT code, since our PAW files with 4f electrons in the core are only scalar-relativistic.", "The remaining notes are on the crystal's structure and ground state.", "The ground state's band edges weren't searched for again with spin–orbit coupling, so its gap with that may be too wide."]}, "run_times": {"this_property": ["Our DFT code, HSE06 single point with band energies (8 atoms, 54 k-points, bands at 4 k-points): 6.0 min on 16 vCPUs (Intel Xeon)."]}}